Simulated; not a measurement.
{"formula": "Ba2InTeO6", "space_group": "Fm-3m", "property": "optical response and colour of a metal", "method": {"name": "r²SCAN", "program": "dft", "known_error": "In our tests on 21 metals, its reflectance near 633 nm missed the measured one by 4 percentage points in the median, but by 19 to 28 in copper, TiN and AuAl₂, and in an earlier test by 38 in VN."}, "notes": ["The spectrum is that of independent particles, without local fields or spin–orbit coupling. The free electrons' damping isn't calculated, but taken as 0.1 eV. The transitions between bands are smeared by 0.1 eV, and their lifetimes, which would smooth peaks and dips, are left out.", "A reflectance is a flat surface's at normal incidence, and the colour is that of its mirror reflection in daylight. They and ε are means over polarisations. The film is free-standing and has that mean ε, and the sunlight is AM1.5G. The sphere is far smaller than the wavelength, and a value for a range is a mean over photon energy. The dip is the lowest clear local minimum from 390 to 750 nm, and its place is only rough.", "The lowest plasmon is taken as the first energy at which ε₁ rises through zero with an ε₂ under 2, or under 5 if that zero is sharp. The strongest peak of energy loss can lie far higher."], "caution": "The crystal's structure or ground state is in some doubt; see the notes after the results.", "structure": {"cell": {"a": 8.408}, "sites": [["Ba", "8c", 0.25, 0.25, 0.25], ["In", "4a", 0, 0, 0], ["Te", "4b", 0.5, 0.5, 0.5], ["O", "24e", 0.2587, 0, 0]], "relaxed_in": "r²SCAN", "starting_structure": "a calculated one from the Open Quantum Materials Database"}, "values": {"unscreened_plasma_energy_of_free_electrons_eV": 3.18, "lowest_plasmon_eV": 1.25, "interband_onset_eV": 1.33, "width_of_clear_window_above_plasmon_eV": 0.08, "reflectance_percent": {"450 nm": 6, "550 nm": 6, "633 nm": 7, "650 nm": 8}, "permittivity_at_633_nm": {"ε1": 1.3, "ε2": 1.4}, "dip_in_reflectance": {"wavelength_nm": 490, "reflectance_percent": 5}, "interband_ε2": {"0.5 eV": 0.0, "0.75 eV": 0.0, "1 eV": 0.0, "1.25 eV": 0.13, "1.5 eV": 3.3, "2 eV": 1.3, "3 eV": 0.37, "5 eV": 0.91}, "colour_CIELAB": {"L*": 29, "a*": 4, "b*": 0, "C*": 4}, "sunlight_absorbed_by_an_opaque_piece_percent": 71, "daylight_through_a_10_nm_film_percent": 88, "absorption_of_a_small_sphere_in_water_um2_per_um3": {"400 to 700 nm": 7.7, "700 to 1350 nm": 27}, "mean_interband_ε2_from_800_to_2500_nm": 0.6}, "ground_state": {"method": "r²SCAN", "program": "dft", "energy_above_hull_meV_per_atom": 61, "magnetic_order": "none"}, "notes_on_the_results": {"notes": ["With the transitions between bands, the lowest plasmon lies at 1.25 eV, where the mean ε₁ rises through zero and ε₂, with the free electrons' part, is 0.63.", "Up to 8 eV, the mean ε₂ of the transitions between bands has local peaks of 3.1 at 1.5 eV, 3.2 at 5.7 eV and 5.7 at 7.6 eV. It first reaches 1 at 1.33 eV. It stays under 1 from the plasmon up to 1.33 eV, which is a clear window of 0.08 eV, less than the transitions are smeared by.", "Between 0.5 and 5 eV, a small sphere of it in water absorbs with its most prominent peak at 1.05 eV, where its cross-section for each volume is 130 μm² per μm³ and ε is −3.5 + 0.86i. The sphere's plasmon needs ε₁ near −3.5 and a small ε₂.", "The remaining notes are on the crystal's structure and ground state.", "By the formula's charges, its Te has a partly filled s shell, so in the real crystal those ions may split into two valences and open a gap. In our tests BaBiO₃, SrBiO₃ and BiO₂ were metals with one Bi site, but had gaps in lower forms with two."]}, "run_times": {"this_property": ["r²SCAN single point with independent-particle optics (10 atoms, 432 k-points, 99 bands, k·p interpolation between the k-points): 23 s on 4 vCPUs (AMD EPYC)."]}}